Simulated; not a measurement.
{"material": "amorphous SiO₂/largely crystalline HfO₂ with an oxide layer of 75% Th and 25% Ge", "family": "dipole layers between amorphous silica and largely crystalline hafnia", "design": {"dopant": "Ge", "codopant": "Th", "share": 75}, "added_cations_1e14_per_cm2": {"Ge": 1.81, "Th": 5.44}, "method": "Learned potentials made this structure. NEP89 quenched the two films, and PET-MAD relaxed them, and then, with every mass set to 25 u, melted the middle of the stack at 5000 K, held it at 3200 K for 4.5 ps, cooled it to 1400 K in 9 ps and then to 100 K, and relaxed it. r²SCAN at 500 eV (PAW, Γ point, dipole correction) then relaxed it for up to 12 steps, towards 0.12 eV/Å. Atoms tagged 0 stayed where the potentials put them, and those tagged 2 moved as one body. The undoped stacks' and crystalline oxides' values were calculated beforehand in the DFT code, with the same PAW files. A threshold shift is the vacuum step of a blank, which is the same stack with a layer of HfO₂, less this stack's.", "check_against_measurements": "This method missed its check: for six elements, differences between mean shifts were 0.32 V off, where 0.25 was allowed and predicting no change gives 0.44. That supports a large change's direction, and not its size. The other quantities are unchecked. No measured shift was compared for Ge. No measured shift was compared for Th.", "limits": "There is no silicon channel, gate metal or fixed charge, and the layer was put at the interface by hand. The potentials have no explicit long-range electrostatics. PET-MAD's energies favour large dipoles more than r²SCAN's do, so it probably exaggerates differences between layers. The slab's free faces can set its gap. The melt's height is fixed by an assumed volume for each oxide, which the added thickness mostly repeats.", "note": "This is one small glass. Its step scatters from glass to glass by 0.6 to 1.2 V, depending on the layer, so only the mean of many is a prediction. A state's shares are as the DFT code divides it among the atoms, and another division would give other shares.", "zero_of_the_shifts": "The blank only adds HfO₂ to HfO₂, which should shift nothing, yet its vacuum step lies 0.26 ± 0.05 V from that of the stack with no layer, for an unknown cause. So the zero of these shifts is unsure by about that much, and those from the blank were mostly more negative than the measured ones.", "threshold_shift_of_all_cells_V": {"mean": -0.305, "standard_error": 0.062, "cells": 126, "mean_from_the_stack_with_no_layer": -0.036}, "r2SCAN": {"vacuum_step_hafnia_less_silica_eV": -1.494, "slab_gap_eV": 3.954, "highest_filled_state_shares": {"Si": 0.01, "O": 0.95, "Hf": 0.01, "Th": 0.02, "Ge": 0.0}, "lowest_empty_state_shares": {"Si": 0.0, "O": 0.4, "Hf": 0.54, "Th": 0.01, "Ge": 0.04}, "threshold_shift_V": -0.032, "largest_force_left_eV_per_angstrom": 0.183, "dopants": {"Ge": {"effective_coordination_number": 4.43, "oxygen_bond_angstrom": 1.805, "share_of_its_oxygens_on_Si": 0.22, "share_of_its_oxygens_on_Hf": 0.56}, "Th": {"effective_coordination_number": 5.32, "oxygen_bond_angstrom": 2.335, "share_of_its_oxygens_on_Si": 0.41, "share_of_its_oxygens_on_Hf": 0.48}}, "Si_O_Si_bridges": 41, "oxygens_on_one_Si": 14, "O_O_bonds": 0}, "structure_from_the_learned_potentials": {"cell_angstrom": [10.5, 10.5, 30.0], "elements": "Si Si O O Si O Si O Si Si O O O O O O Si O O Si O O Si O O O O O Si O O O O Si O O Si Si O O Si O Si Si O O Si Si O O O O O O Si O O O O O O O Si O O Si O Si Si O O Si O O O Hf Hf O Hf Hf O Hf Hf O O O O O O Hf O O O O O O O O O Hf Hf O O O Hf Hf O O O Hf O O O O Hf O Hf O O Hf Hf O Hf Hf Hf Hf O O O O O Hf O Hf O O O O O Hf O O O Hf O O O O O Th Ge O O Th Th Ge O O O O O O Th Th Th O O O", "tags": "101011110001111000100001101100000001100111100011101010011100011000010001112212221112122122111221222121121112122221211122121121211122221121211122111111111111111111111111", "positions_angstrom": [[4.456, 7.269, 13.215], [3.743, 7.962, 6.374], [8.548, 0.559, 11.99], [6.683, 7.696, 8.269], [10.03, 10.292, 11.711], [1.29, 7.874, 9.682], [7.206, 10.147, 11.869], [2.714, 5.616, 9.422], [7.82, 4.75, 7.427], [2.595, 2.684, 7.703], [5.491, 1.182, 6.54], [3.203, 10.444, 13.303], [4.22, 5.785, 12.541], [6.058, 7.125, 13.543], [6.561, 9.976, 10.392], [7.615, 5.301, 8.945], [2.109, 6.927, 8.683], [10.08, 1.79, 8.54], [6.551, 6.795, 10.759], [6.416, 6.373, 9.153], [4.412, 10.348, 8.502], [3.906, 3.559, 8.023], [4.159, 0.345, 6.966], [7.669, 8.69, 12.35], [0.742, 5.636, 15.811], [9.396, 4.462, 7.264], [4.394, 3.149, 12.838], [4.328, 0.511, 10.937], [6.806, 7.455, 6.657], [1.114, 6.364, 7.551], [6.284, 1.548, 9.037], [2.072, 2.208, 9.14], [2.573, 7.153, 5.522], [4.028, 4.717, 9.144], [5.128, 5.672, 8.491], [10.485, 3.377, 10.54], [10.152, 7.913, 9.745], [6.64, 1.864, 7.471], [7.368, 5.939, 6.402], [3.036, 8.394, 17.442], [10.178, 1.711, 15.833], [9.664, 6.517, 10.382], [3.902, 3.085, 14.379], [9.496, 8.738, 6.729], [3.752, 9.564, 6.074], [1.523, 3.654, 7.03], [4.39, 10.141, 12.318], [0.568, 2.048, 9.822], [4.587, 4.132, 10.512], [0.493, 5.216, 5.334], [6.686, 4.431, 12.076], [6.892, 3.44, 7.194], [2.42, 3.706, 14.557], [9.544, 8.254, 8.29], [1.056, 6.641, 5.959], [0.806, 4.218, 18.983], [9.7, 9.199, 10.576], [0.513, 0.883, 10.983], [3.296, 7.754, 7.938], [2.926, 1.389, 6.813], [8.011, 1.134, 7.074], [0.141, 5.217, 13.208], [5.068, 4.417, 12.042], [10.473, 7.84, 5.777], [5.292, 7.533, 6.041], [9.605, 1.288, 7.046], [10.063, 10.273, 6.664], [5.374, 0.364, 9.7], [0.107, 3.94, 6.326], [7.954, 8.522, 6.187], [10.096, 2.412, 5.937], [7.088, 7.18, 12.288], [0.788, 0.681, 15.264], [5.661, 2.434, 21.042], [1.873, 4.071, 22.849], [8.593, 0.57, 24.231], [6.721, 2.392, 19.292], [4.591, 7.575, 22.656], [3.346, 0.572, 24.24], [6.007, 2.321, 23.13], [7.3, 9.486, 17.98], [9.155, 8.656, 17.431], [1.766, 2.351, 18.486], [9.844, 4.074, 22.645], [0.029, 2.336, 20.906], [9.843, 0.572, 22.649], [4.642, 2.325, 24.607], [5.902, 9.237, 20.988], [4.592, 0.575, 22.653], [0.76, 5.822, 23.131], [3.113, 3.673, 17.678], [8.553, 9.15, 20.485], [3.236, 2.599, 20.199], [9.841, 7.573, 22.646], [1.872, 7.574, 22.85], [2.489, 0.565, 17.534], [9.89, 2.324, 24.605], [7.45, 9.323, 24.654], [7.45, 5.818, 24.66], [5.034, 4.29, 17.061], [6.007, 9.322, 23.133], [3.775, 7.731, 14.601], [6.583, 5.642, 17.218], [2.2, 2.322, 24.666], [1.837, 9.442, 18.761], [10.031, 0.369, 20.429], [3.333, 5.969, 20.008], [2.201, 9.322, 24.665], [3.995, 5.995, 16.859], [3.345, 7.572, 24.242], [7.122, 0.572, 22.839], [4.592, 4.079, 22.655], [1.872, 0.572, 22.852], [0.565, 9.212, 21.034], [0.759, 2.321, 23.134], [5.512, 0.566, 19.292], [9.864, 7.486, 20.473], [8.157, 3.835, 19.374], [9.891, 9.318, 24.605], [8.596, 7.568, 24.232], [9.908, 4.24, 20.475], [7.449, 2.319, 24.654], [3.996, 0.723, 20.59], [4.531, 7.58, 20.509], [0.758, 9.321, 23.134], [4.256, 4.272, 20.624], [7.122, 4.072, 22.84], [3.362, 9.249, 20.206], [5.737, 7.426, 18.946], [10.14, 3.052, 14.851], [7.119, 7.57, 22.847], [3.345, 4.072, 24.241], [9.891, 5.819, 24.602], [8.595, 4.069, 24.23], [0.163, 2.191, 17.315], [0.288, 8.432, 16.138], [4.642, 5.822, 24.617], [5.234, 9.869, 15.948], [2.199, 5.822, 24.661], [7.141, 5.808, 19.264], [0.555, 5.853, 21.062], [6.205, 2.416, 17.314], [4.644, 9.324, 24.611], [6.005, 5.819, 23.138], [1.744, 0.716, 19.888], [5.566, 4.204, 19.116], [5.967, 0.11, 12.897], [8.622, 1.122, 15.789], [10.282, 10.048, 18.525], [9.903, 7.663, 14.308], [7.055, 9.879, 19.714], [4.413, 8.502, 12.098], [5.132, 3.858, 15.143], [2.7, 10.103, 15.449], [5.46, 7.718, 16.608], [0.783, 4.356, 14.595], [8.197, 8.13, 15.692], [4.082, 1.622, 15.084], [5.78, 5.856, 21.024], [8.555, 5.9, 20.738], [0.796, 7.6, 18.909], [8.042, 0.97, 19.871], [9.064, 4.722, 11.495], [1.922, 5.95, 17.774], [6.399, 1.114, 15.524], [8.401, 6.422, 12.856], [8.715, 7.1, 18.581], [10.466, 9.444, 13.026]]}, "structure_after_r2SCAN": {"cell_angstrom": [10.5, 10.5, 30.0], "elements": "Si Si O O Si O Si O Si Si O O O O O O Si O O Si O O Si O O O O O Si O O O O Si O O Si Si O O Si O Si Si O O Si Si O O O O O O Si O O O O O O O Si O O Si O Si Si O O Si O O O Hf Hf O Hf Hf O Hf Hf O O O O O O Hf O O O O O O O O O Hf Hf O O O Hf Hf O O O Hf O O O O Hf O Hf O O Hf Hf O Hf Hf Hf Hf O O O O O Hf O Hf O O O O O Hf O O O Hf O O O O O Th Ge O O Th Th Ge O O O O O O Th Th Th O O O", "tags": "101011110001111000100001101100000001100111100011101010011100011000010001112212221112122122111221222121121112122221211122121121211122221121211122111111111111111111111111", "positions_angstrom": [[4.282, 7.333, 12.991], [3.743, 7.962, 6.374], [8.546, 0.561, 11.982], [6.683, 7.696, 8.269], [10.062, 10.396, 11.662], [1.27, 7.843, 9.699], [7.23, 10.122, 11.839], [2.718, 5.618, 9.427], [7.82, 4.75, 7.427], [2.595, 2.684, 7.703], [5.491, 1.182, 6.54], [3.244, 10.613, 13.228], [4.208, 5.843, 12.306], [5.895, 7.295, 13.463], [6.575, 9.951, 10.364], [7.615, 5.301, 8.945], [2.109, 6.927, 8.683], [10.08, 1.79, 8.54], [6.516, 6.793, 10.756], [6.416, 6.373, 9.153], [4.412, 10.348, 8.502], [3.906, 3.559, 8.023], [4.159, 0.345, 6.966], [7.748, 8.65, 12.286], [0.656, 5.864, 15.441], [9.396, 4.462, 7.264], [4.322, 3.151, 12.7], [4.38, 0.615, 10.904], [6.806, 7.455, 6.657], [1.114, 6.364, 7.551], [6.284, 1.548, 9.037], [2.072, 2.208, 9.14], [2.573, 7.153, 5.522], [4.028, 4.717, 9.144], [5.128, 5.672, 8.491], [10.465, 3.491, 10.426], [10.137, 7.992, 9.758], [6.64, 1.864, 7.471], [7.368, 5.939, 6.402], [2.621, 8.754, 17.255], [10.06, 2.008, 15.482], [9.524, 6.698, 10.484], [3.782, 3.253, 14.214], [9.496, 8.738, 6.729], [3.752, 9.564, 6.074], [1.523, 3.654, 7.03], [4.401, 10.211, 12.252], [0.566, 2.13, 9.802], [4.637, 4.068, 10.438], [0.493, 5.216, 5.334], [6.656, 4.407, 12.042], [6.892, 3.44, 7.194], [2.217, 3.69, 14.255], [9.544, 8.254, 8.29], [1.056, 6.641, 5.959], [0.68, 4.717, 18.602], [9.748, 9.37, 10.466], [0.523, 1.033, 11.016], [3.296, 7.754, 7.938], [2.926, 1.389, 6.813], [8.011, 1.134, 7.074], [0.162, 5.451, 12.892], [5.044, 4.414, 11.964], [10.473, 7.84, 5.777], [5.292, 7.533, 6.041], [9.605, 1.288, 7.046], [10.063, 10.273, 6.664], [5.393, 0.362, 9.682], [0.107, 3.94, 6.326], [7.954, 8.522, 6.187], [10.096, 2.412, 5.937], [7.019, 7.192, 12.277], [0.684, 0.974, 14.985], [5.474, 2.886, 20.658], [1.674, 4.603, 22.447], [8.393, 1.102, 23.829], [6.596, 2.941, 18.944], [4.392, 8.108, 22.254], [3.147, 1.104, 23.838], [5.808, 2.854, 22.728], [7.225, 10.101, 17.505], [9.142, 9.085, 17.075], [1.616, 2.827, 18.1], [9.644, 4.606, 22.243], [-0.182, 2.88, 20.546], [9.643, 1.105, 22.247], [4.443, 2.858, 24.205], [5.738, 9.797, 20.558], [4.392, 1.108, 22.251], [0.56, 6.354, 22.729], [2.981, 4.081, 17.293], [8.364, 9.671, 20.06], [3.095, 3.095, 19.795], [9.642, 8.106, 22.244], [1.673, 8.106, 22.448], [2.352, 0.96, 17.314], [9.691, 2.857, 24.203], [7.251, 9.855, 24.252], [7.25, 6.35, 24.258], [4.852, 4.648, 16.728], [5.808, 9.854, 22.731], [3.505, 7.77, 14.31], [6.558, 5.928, 16.853], [2.0, 2.855, 24.264], [1.593, 9.925, 18.572], [9.852, 0.922, 20.04], [3.163, 6.511, 19.596], [2.001, 9.855, 24.263], [3.975, 6.454, 16.705], [3.145, 8.105, 23.84], [6.922, 1.104, 22.437], [4.393, 4.612, 22.253], [1.672, 1.105, 22.45], [0.385, 9.72, 20.615], [0.56, 2.854, 22.732], [5.383, 1.077, 18.808], [9.605, 7.986, 20.108], [8.033, 4.339, 19.011], [9.692, 9.851, 24.203], [8.396, 8.101, 23.83], [9.778, 4.761, 20.063], [7.249, 2.852, 24.252], [3.894, 1.241, 20.169], [4.413, 8.104, 20.045], [0.559, 9.854, 22.732], [4.037, 4.805, 20.23], [6.923, 4.604, 22.438], [3.211, 9.785, 19.894], [5.649, 7.91, 18.514], [9.944, 3.298, 14.417], [6.919, 8.102, 22.445], [3.145, 4.604, 23.839], [9.691, 6.352, 24.2], [8.396, 4.602, 23.828], [0.053, 2.666, 16.891], [0.212, 8.625, 15.826], [4.442, 6.355, 24.215], [4.969, 9.922, 15.72], [1.999, 6.355, 24.259], [6.976, 6.28, 18.905], [0.375, 6.399, 20.667], [6.164, 2.928, 16.981], [4.444, 9.857, 24.209], [5.805, 6.352, 22.736], [1.485, 1.275, 19.582], [5.397, 4.693, 18.795], [5.985, 0.035, 12.858], [8.563, 1.328, 15.534], [10.109, 10.602, 18.132], [9.862, 7.702, 14.026], [6.902, 10.412, 19.263], [4.323, 8.59, 11.906], [4.756, 4.425, 14.802], [2.542, 10.309, 15.291], [5.671, 7.852, 16.046], [0.696, 4.528, 14.284], [8.082, 8.425, 15.412], [4.107, 1.913, 15.078], [5.58, 6.385, 20.638], [8.356, 6.39, 20.395], [0.403, 8.127, 18.494], [7.887, 1.494, 19.489], [8.984, 4.764, 11.42], [1.806, 6.543, 17.384], [6.324, 1.123, 15.65], [8.216, 6.345, 12.947], [8.436, 7.61, 18.216], [10.577, 9.506, 12.907]]}, "run_times": ["melt and quench of 2 cells with the learned potential PET-MAD, 64 runs (168 atoms): 3,576 to 6,918 s each on 4 vCPUs (AMD EPYC, Intel Xeon).", "r²SCAN relaxation, 127 runs (168 atoms): 183 to 1,219 s each on 16 vCPUs (AMD EPYC, Intel Xeon).", "HSE06 single point, 4 runs (168 atoms): 518 to 1,259 s each on 16 vCPUs (AMD EPYC, Intel Xeon)."]}